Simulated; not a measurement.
{"formula": "Fe2Ni8Al", "space_group": "C2/m", "property": "relaxed structure and formation energy", "method": {"name": "r²SCAN", "program": "dft", "known_error": "On magnetic metals in our tests, it missed measured formation enthalpies by 0.08 eV per atom and volumes by 2% on average. Its competing phases and elements may have used any of our builds. Put on one zero, their energies agreed within 0.13 meV per atom in nine of ten, but about one magnetic run in fifty ended in another state."}, "notes": ["A learned potential took the relaxation's first steps, and DFT finished it. No distortion of lower symmetry was looked for, except any that an order of spins or orbitals brings, so the crystal may be unstable against one.", "The hull is built from a list of measured and predicted phases of these elements, in the same method. Most of those were relaxed by a learned potential and then loosely by DFT, which in a few left the potential's cell as it was.", "In our tests the cohesive energies of 22 transition metals missed by 0.4 eV per atom on average, and a compound carries its elements' errors in proportion.", "The states at the Fermi level are averaged over about 0.1 eV.", "A label such as Ni1 counts that element's sites, in the structure's order.", "The formation energy is relative to ferromagnetic bcc Fe, ferromagnetic fcc Ni and fcc Al.", "Our list of phases has no other structure of this formula, so none was compared.", "r²SCAN puts the magnetic metals Cr, Fe and Co too low in energy beside many of their compounds, so one that has been made can seem unstable, most of all where that element is among its competing phases. In our tests, the formation energies of CoSb, Co₂P, Zr₂Co, HfCo₂, FeGe, FeSi and Cr₃Si lay about 0.1 to 0.2 eV per atom above measured ones, but those of Pt's alloys with Cr or Fe (CrPt₃, FePt, FePt₃ and Fe₃Pt) lay about as far below.", "r²SCAN can give a metal moments that are too large, or that the real one lacks, and can choose the wrong order."], "values": {"formation_energy_eV_per_atom": -0.181, "energy_above_hull_meV_per_atom": 55, "cohesive_energy_eV_per_atom": 4.74, "band_gap_eV": 0.0, "states_at_fermi_level_per_eV_per_atom": 0.69, "unenhanced_sommerfeld_coefficient_mJ_per_K2_per_mol_of_atoms": 1.63, "density_g_per_cm3": 8.38, "volume_Å3_per_atom": 10.96, "magnetic_order": "ferromagnetic", "kind_of_order_is_decided_in_this_method": true, "net_moment_μB_per_formula_unit": 10.37, "dimensions_of_bonding": 3, "is_polar": false, "nearest_neighbours_Å": {"Fe–Ni": 2.43, "Ni–Ni": 2.44, "Ni–Al": 2.48}, "neighbours": {"Fe": "10 Ni at 2.43 to 2.52 Å and 2 Fe at 2.60 Å [cuboctahedron]", "Ni1": "8 Ni at 2.47 to 2.51 Å, 3 Fe (2 at 2.48 and 1 at 2.52 Å) and 1 Al at 2.51 Å [cuboctahedron]", "Ni2": "3 Fe (1 at 2.43 and 2 at 2.46 Å), 8 Ni at 2.47 to 2.50 Å and 1 Al at 2.48 Å [cuboctahedron]", "Ni3": "3 Fe (2 at 2.46 and 1 at 2.51 Å), 7 Ni at 2.48 to 2.54 Å and 2 Al at 2.51 Å [cuboctahedron]", "Ni4": "9 Ni at 2.44 to 2.54 Å, 1 Fe at 2.44 Å and 2 Al at 2.52 Å [cuboctahedron]", "Al": "12 Ni (2 at 2.48, 6 at 2.51 and 4 at 2.52 Å) [cuboctahedron]"}, "shortest_distances_of_other_pairs_Å": {"Fe–Al": 3.49, "Al–Al": 3.54}, "lowest_mixture_of_other_formulas": [{"formula": "Fe3Ni12Al", "space_group": "P4/mmm", "share_of_atoms": 0.831, "formation_energy_eV_per_atom": -0.204, "structure_is_from": "Alexandria"}, {"formula": "Ni2Al", "space_group": "Pmma", "share_of_atoms": 0.117, "formation_energy_eV_per_atom": -0.515, "structure_is_by_analogy": true}, {"formula": "FeNi", "space_group": "P4/mmm", "share_of_atoms": 0.052, "formation_energy_eV_per_atom": -0.105, "structure_is_from": "the Materials Project"}], "energy_above_that_mixture_meV_per_atom": 55}, "structure": {"cell": {"a": 12.663, "b": 3.54, "c": 5.589, "beta": 105.85}, "sites": [["Fe", "4i", 0.2737, 0, 0.3525], ["Ni", "4i", 0.0922, 0, 0.4579], ["Ni", "4i", 0.1813, 0, 0.9096], ["Ni", "4i", 0.3612, 0, 0.814], ["Ni", "4i", 0.4548, 0, 0.2773], ["Al", "2a", 0, 0, 0]], "relaxed_in": "r²SCAN", "before_relaxation": {"source": "a calculated one from the Alexandria database", "space_group": "C2/m", "cell": {"a": 12.785, "b": 3.558, "c": 5.628, "beta": 105.37}, "sites": [["Fe", "4i", 0.2734, 0, 0.3545], ["Ni", "4i", 0.0925, 0, 0.4577], ["Ni", "4i", 0.1819, 0, 0.9091], ["Ni", "4i", 0.3612, 0, 0.8136], ["Ni", "4i", 0.4547, 0, 0.2766], ["Al", "2a", 0, 0, 0]]}}, "notes_on_the_results": {"notes": ["The relaxed crystal is itself among the listed phases, one from Alexandria."]}, "run_times": {"relaxation_and_ground_state": ["The learned potential PET-OMat, first guess at the structure, which DFT may not use (11 atoms): 9 s on 4 vCPUs (AMD EPYC).", "r²SCAN single point, 2 runs (11 atoms): 15 s (392 k-points, light settings) and 16 s (80 k-points, spin-polarised) on 4 vCPUs (AMD EPYC).", "r²SCAN single point, 20 runs (spin-polarised): from 9 s (11 atoms, 392 k-points, light settings) to 1.7 min (22 atoms, 216 k-points, light settings) on 16 vCPUs, summing to 9.7 min.", "r²SCAN relaxation, 2 runs (spin-polarised): 23 s (22 atoms, 168 k-points, 4 steps) and 24 s (11 atoms, 360 k-points, 5 steps) on 16 vCPUs (AMD EPYC).", "r²SCAN single point with band energies, 2 runs (11 atoms, 800 k-points, bands at 241 k-points, spin-polarised): 39 to 49 s each on 16 vCPUs.", "Together these used 3.2 vCPU-hours."]}}